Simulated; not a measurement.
{"formula": "KLaSnSe4", "space_group": "P2_1", "property": "electric field gradients and quadrupole couplings", "method": {"name": "r²SCAN+rVV10", "program": "dft", "known_error": "In our tests on 74 crystals, 83 quadrupole couplings of various elements lay typically 10% from the measured ones, and within 25% four times in five, though small ones can be far off."}, "notes": ["The gradients are for atoms at rest. Vzz is the tensor's principal value of largest size. A coupling is the size of eQVzz/h, for the isotope's tabulated quadrupole moment Q (Stone, IAEA, INDC(NDS)-0833, 2021). A site's number counts its element's sites in the structure's order.", "Spin–orbit coupling is left out, which can move the gradients at and beside Sn. In our tests it moved some heavy elements' by next to nothing, and Bi's in Bi₂Se₃ by over half.", "The remaining notes are on the crystal's structure and ground state.", "The gap in r²SCAN+rVV10 is typically 20 to 30% too narrow, by our tests."], "caution": "Some of these results are doubtful; see the notes after them.", "structure": {"cell": {"a": 7.141, "b": 7.223, "c": 8.886, "beta": 107.71}, "sites": [["K", "2a", 0.2533, 0, 0.4404], ["La", "2a", 0.2708, 1.003, 0.9436], ["Sn", "2a", 0.2722, 0.5328, 0.1831], ["Se", "2a", 0.0545, 0.6086, 0.9075], ["Se", "2a", 0.0656, 0.5507, 0.3626], ["Se", "2a", 0.464, 0.2811, 0.7661], ["Se", "2a", 0.4945, 0.2535, 0.2208]], "relaxed_in": "r²SCAN+rVV10", "starting_structure": "a calculated one from the Open Quantum Materials Database"}, "values": {"sites": {"K": {"Vzz_1e21_V_per_m2": 0.64, "asymmetry": 0.24, "isotope": "39K", "quadrupole_coupling_size_MHz": 0.928, "highest_NQR_line_MHz": 0.468}, "La": {"Vzz_1e21_V_per_m2": -6.29, "asymmetry": 0.26, "Vzz_axis": "at 30° to its shortest bond (to Se)", "isotope": "139La", "quadrupole_coupling_size_MHz": 31.3, "highest_NQR_line_MHz": 6.67}, "Sn": {"Vzz_1e21_V_per_m2": -5.34, "asymmetry": 0.91}, "Se1": {"Vzz_1e21_V_per_m2": 27.9, "asymmetry": 0.2}, "Se2": {"Vzz_1e21_V_per_m2": 34.2, "asymmetry": 0.12}, "Se3": {"Vzz_1e21_V_per_m2": 26.8, "asymmetry": 0.06}, "Se4": {"Vzz_1e21_V_per_m2": 30.3, "asymmetry": 0.05}}}, "ground_state": {"method": "r²SCAN+rVV10", "program": "dft", "energy_above_hull_meV_per_atom": 20, "magnetic_order": "none"}, "notes_on_the_results": {"notes": ["Where the asymmetry is near 1, Vzz's sign and axis say little."]}, "run_times": {"this_property": ["r²SCAN+rVV10 single point with electric field gradients (14 atoms, 96 k-points): 25 s on 16 vCPUs (Intel Xeon)."]}}